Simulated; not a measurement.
{"formula": "BaSrCaMgSi2O8", "space_group": "P3m1", "property": "lattice thermal conductivity", "of": {"temperature_K": 300}, "method": {"name": "harmonic phonons by finite displacements in r²SCAN", "program": "Our DFT code for the forces and phonopy 4.13 for the interpolation, with our own scripts for the force constants and sums", "known_error": "In our tests of r²SCAN, 11 of 136 crystals with a measured structure had an imaginary mode, and in 7 crystals whose lowest mode was at 20i to 73i cm⁻¹, VASP's lay within 9 cm⁻¹ of it."}, "notes": ["The remaining notes are on the crystal's structure and ground state.", "The gap in r²SCAN is typically 20 to 30% too narrow, by our tests."], "caution": "Some of these results are doubtful; see the notes after them.", "values": {"conductivity_W_per_m_K": null}, "structure": {"cell": {"a": 5.463, "c": 6.908}, "sites": [["Ba", "1a", 0, 0, 0], ["Sr", "1b", "1/3", "2/3", 0.3441], ["Ca", "1c", "2/3", "1/3", 0.6645], ["Mg", "1a", 0, 0, 0.5009], ["Si", "1b", "1/3", "2/3", 0.7739], ["Si", "1c", "2/3", "1/3", 0.2262], ["O", "1b", "1/3", "2/3", 0.0046], ["O", "1c", "2/3", "1/3", 0.9923], ["O", "3d", 0.1747, 0.8253, 0.6783], ["O", "3d", 0.8247, 0.1753, 0.3231]], "relaxed_in": "r²SCAN", "starting_structure": "a calculated one from the Materials Project"}, "ground_state": {"method": "r²SCAN", "program": "our DFT code", "energy_above_hull_meV_per_atom": 14, "magnetic_order": "none"}, "notes_on_the_results": {"notes": ["No conductivity was calculated, since the Boltzmann equation needs every phonon to be real.", "There are imaginary modes at 4 of the 4 wavevectors that were calculated. The lowest calculated mode is 136i cm⁻¹ at Γ. It has 100% of its kinetic energy on O, and moves the atoms mostly perpendicular to c. O moves furthest. So the crystal would distort at 0 K, unless zero-point motion prevents it. Heat can make such a structure stable, which harmonic phonons can't show."]}, "run_times": {"this_property": ["Our DFT code, r²SCAN single point, 25 runs (14 atoms, 72 k-points): 15 to 20 s each on 4 vCPUs (AMD EPYC), summing to 7.2 min.", "Our DFT code, r²SCAN single point, 64 runs (28 atoms, 36 k-points): 6 to 15 s each on 16 vCPUs, summing to 12 min.", "Our DFT code, r²SCAN DFPT permittivity and Born charges with their ground state (14 atoms, 72 k-points, further k-points of its own for the field's response): 13 s on 16 vCPUs (AMD EPYC).", "phonopy, phonon spectrum and thermal properties from given force constants (14 atoms): 9 s on 4 vCPUs (Intel Xeon).", "phonopy, phonon density of states from given force constants (14 atoms): 4 s on 4 vCPUs (Intel Xeon).", "Together these used 3.7 vCPU-hours."]}}